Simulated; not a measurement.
{"material": "amorphous Al₄₀Mg₃₁Si₂₉ oxide", "family": "silicate glasses and oxynitrides", "design": {"base": "Si", "second": "Mg", "second_percent": 31, "third": "Al", "third_percent": 40, "fourth": null, "fourth_percent": 0, "nitrogen": 0}, "nominal_atomic_percent": {"Al": 16.06, "Mg": 12.45, "O": 59.84, "Si": 11.65}, "method": "One cell of this glass, which learned potentials quenched from the melt and DFT then relaxed. One cell's values scatter about the glass's. Springs kept the hot anions from pairing. So fast a quench leaves more disorder than a real glass has, and the composition may really crystallise or unmix. VASP then calculated the cells in r²SCAN+rVV10 at one k-point, without spin. A cell counts as relaxed if no force is over 0.15 eV/Å. A learned potential proposes how the ions follow a strain or a field, and directions in which it slides are pinned. That can leave one cell's modulus a fifth too high. The moduli are Voigt's averages, an upper bound. Neighbours are counted within 1.32 times the cation's usual distance to its three nearest anions, and their means are over the cations. The mean bond length averages each kind of bond's median. The formation energy is from the elements' crystals and molecules, whose runs had their own cutoff and k-meshes, with no correction. The electrons' responses are plain r²SCAN's. The spectrum is of independent electrons on a finer mesh, with the empty bands raised by HSE06's shift. Tauc's line is fitted where α is 30,000 to 200,000 per cm, and no gap is given where it ends well below the cells' lowest transitions. The index is at 633 nm, from ε∞ in a finite field, with that spectrum's dispersion.", "check_against_measurements": {"summary": "Against measurements on dense films and bulk glasses of oxides and oxynitrides, this method's mean error, and its root-mean-square error in a change, were: density 1% low and 5% (45 cases); Young's modulus 18% low and 21% (29 cases); index 1% high and 3% (34 cases); dielectric constant κ 3% low and 37% (76 cases); Tauc gap 13% low and 23% (31 cases, and 1 with no value). Over amorphous materials of all sorts, they were 1% high and 2% for 50 bond lengths, and 1% high and 13% for 53 coordination numbers. No formation energy or thermal conductivity was compared.", "properties": {"density": {"bar": "met", "least_change_taken_as_resolved": "12%"}, "Young's modulus": {"bar": "missed, with an error in a change of 21% (23% among films), against a bar of 11% and 64% for predicting no change", "least_change_taken_as_resolved": "26%"}, "refractive index": {"bar": "missed, with an error in a change of 4.1% among films, against a bar of 3.5% and 19% for predicting no change", "least_change_taken_as_resolved": "7%"}, "dielectric constant κ": {"bar": "missed, with an error in a change of 37% (45% among films), against a bar of 15% and 90% for predicting no change", "least_change_taken_as_resolved": "57%"}, "Tauc gap": {"bar": "missed, with an error in a change of 23%, against a bar of 9% and 39% for predicting no change", "least_change_taken_as_resolved": "26%"}, "mean bond length": {"bar": "missed, with an error in a change of 2.7% among films, against a bar of 2% and 22% for predicting no change", "least_change_taken_as_resolved": "4%"}, "mean coordination number": {"bar": "missed, with an error in a change of 13% (15% among films), against a bar of 10% and 69% for predicting no change", "least_change_taken_as_resolved": "17%"}}}, "atoms_in_the_cell": {"Al": 16, "Mg": 13, "O": 61, "Si": 12}, "density_g_per_cm3": 2.859, "youngs_modulus_gpa": 89.162, "mean_coordination": 4.415, "mean_bond_length_angstrom": 1.844, "formation_energy_ev_per_atom": -3.063, "static_dielectric_constant": 8.144, "refractive_index": 1.615, "tauc_gap_ev": 5.593, "bulk_modulus_gpa": 67.269, "shear_modulus_gpa": 34.854, "electronic_dielectric_constant": 2.57, "hse06_gap_between_levels_at_gamma_ev": 4.935, "failures": [], "structure_from_the_learned_potential": {"cubic_cell_side_angstrom": 10.662, "positions_angstrom": {"Al": [[5.976, 10.036, 7.23], [2.678, 0.533, 2.42], [8.339, 4.46, 2.213], [0.541, 8.833, 2.499], [6.844, 1.563, 9.151], [4.985, 0.824, 4.653], [3.315, 8.836, 3.727], [1.891, 1.034, 10.047], [8.524, 7.336, 3.557], [0.917, 7.855, 7.85], [8.279, 5.388, 5.738], [1.699, 1.206, 4.923], [3.144, 8.948, 0.375], [8.108, 8.708, 5.749], [6.401, 6.85, 7.444], [6.939, 9.23, 10.036]], "Mg": [[10.569, 5.35, 7.927], [8.828, 2.301, 6.421], [10.616, 9.782, 10.069], [9.561, 2.065, 9.302], [1.081, 6.98, 4.725], [2.709, 3.839, 3.761], [10.534, 1.481, 1.864], [7.84, 0.26, 3.945], [5.043, 4.34, 5.88], [7.791, 4.544, 9.129], [6.169, 9.12, 2.693], [4.362, 6.194, 10.148], [5.15, 4.884, 2.484]], "O": [[1.922, 8.0, 3.135], [9.658, 4.33, 6.238], [9.706, 3.47, 1.601], [3.539, 3.959, 2.014], [10.072, 1.251, 7.595], [5.22, 2.117, 9.301], [4.897, 7.896, 3.684], [2.961, 1.616, 0.767], [10.134, 7.975, 3.536], [0.17, 1.139, 10.495], [9.051, 10.138, 6.031], [0.995, 10.542, 5.832], [2.535, 7.957, 8.32], [7.921, 5.26, 0.649], [5.844, 4.735, 9.212], [3.987, 3.744, 7.558], [3.558, 9.663, 1.94], [6.668, 10.499, 8.785], [1.313, 3.931, 7.104], [4.544, 8.817, 9.975], [2.305, 1.969, 8.638], [7.869, 2.663, 8.226], [3.598, 4.072, 10.135], [6.617, 10.051, 0.928], [2.833, 2.183, 5.92], [4.364, 9.522, 7.381], [9.92, 4.123, 9.603], [7.869, 1.609, 10.608], [6.801, 3.701, 2.767], [4.183, 5.272, 4.235], [0.304, 5.739, 0.936], [2.578, 7.173, 0.269], [2.039, 9.988, 10.167], [8.69, 9.826, 10.399], [6.959, 4.224, 5.424], [4.91, 7.003, 8.381], [0.038, 9.385, 8.04], [0.975, 10.556, 2.411], [6.032, 0.537, 6.019], [0.393, 6.827, 9.272], [5.203, 2.66, 4.58], [7.494, 7.493, 2.053], [0.432, 6.781, 6.613], [3.081, 7.597, 5.279], [8.478, 7.065, 5.4], [1.212, 4.846, 4.568], [6.933, 8.526, 7.06], [2.086, 1.996, 3.308], [3.322, 0.0, 4.248], [0.292, 8.35, 0.782], [7.628, 8.965, 4.087], [8.637, 5.48, 3.584], [8.828, 0.508, 2.184], [0.245, 2.372, 5.153], [5.479, 6.168, 1.074], [7.094, 7.487, 10.054], [8.012, 2.078, 4.603], [5.945, 0.31, 3.333], [7.791, 5.747, 7.527], [5.498, 6.374, 5.97], [1.332, 3.473, 0.499]], "Si": [[10.417, 10.512, 6.859], [6.783, 3.052, 4.284], [4.034, 8.395, 8.434], [2.908, 3.273, 0.744], [4.413, 6.816, 4.842], [8.035, 0.228, 0.825], [4.757, 3.604, 9.051], [0.463, 3.89, 5.614], [0.939, 7.008, 0.141], [7.019, 6.632, 0.774], [10.579, 4.251, 0.448], [2.556, 2.853, 7.346]]}}, "structure_relaxed_by_dft": {"cubic_cell_side_angstrom": 10.618, "positions_angstrom": {"Al": [[5.946, 10.009, 7.205], [2.695, 0.53, 2.393], [8.298, 4.429, 2.21], [0.541, 8.787, 2.494], [6.805, 1.563, 9.127], [4.958, 0.83, 4.637], [3.303, 8.795, 3.714], [1.886, 1.027, 10.006], [8.48, 7.311, 3.549], [0.908, 7.807, 7.798], [8.246, 5.359, 5.681], [1.692, 1.183, 4.877], [3.149, 8.905, 0.374], [8.065, 8.684, 5.732], [6.41, 6.815, 7.457], [6.901, 9.19, 9.989]], "Mg": [[10.45, 5.334, 7.877], [8.77, 2.282, 6.395], [10.572, 9.738, 10.023], [9.524, 2.051, 9.261], [1.074, 6.926, 4.684], [2.734, 3.798, 3.775], [10.514, 1.479, 1.889], [7.831, 0.264, 3.927], [5.017, 4.336, 5.878], [7.772, 4.51, 9.102], [6.134, 9.1, 2.679], [4.319, 6.155, 10.102], [5.118, 4.906, 2.486]], "O": [[1.929, 7.94, 3.099], [9.602, 4.288, 6.191], [9.666, 3.444, 1.611], [3.532, 3.958, 2.018], [10.051, 1.258, 7.559], [5.181, 2.108, 9.277], [4.891, 7.866, 3.681], [2.972, 1.61, 0.758], [10.095, 7.935, 3.536], [0.169, 1.134, 10.465], [9.004, 10.123, 5.994], [0.999, 10.473, 5.789], [2.518, 7.903, 8.291], [7.888, 5.221, 0.639], [5.831, 4.723, 9.148], [3.954, 3.738, 7.524], [3.576, 9.614, 1.937], [6.629, 10.466, 8.756], [1.282, 3.906, 7.072], [4.543, 8.796, 9.921], [2.302, 1.949, 8.598], [7.831, 2.643, 8.19], [3.581, 4.079, 10.091], [6.586, 10.007, 0.93], [2.81, 2.182, 5.872], [4.336, 9.481, 7.325], [9.868, 4.098, 9.563], [7.834, 1.618, 10.577], [6.748, 3.7, 2.747], [4.165, 5.264, 4.242], [0.287, 5.716, 0.948], [2.568, 7.138, 0.269], [2.032, 9.938, 10.136], [8.653, 9.79, 10.345], [6.913, 4.203, 5.411], [4.89, 6.967, 8.348], [0.033, 9.337, 7.999], [0.995, 10.5, 2.412], [6.008, 0.569, 6.007], [0.379, 6.79, 9.226], [5.145, 2.66, 4.556], [7.473, 7.459, 2.038], [0.419, 6.735, 6.563], [3.064, 7.588, 5.274], [8.424, 7.045, 5.384], [1.216, 4.81, 4.534], [6.907, 8.501, 7.053], [2.084, 1.985, 3.269], [3.317, 10.615, 4.236], [0.274, 8.314, 0.782], [7.587, 8.937, 4.067], [8.586, 5.448, 3.593], [8.814, 0.494, 2.184], [0.236, 2.336, 5.097], [5.451, 6.156, 1.055], [7.08, 7.448, 9.985], [7.978, 2.082, 4.57], [5.937, 0.335, 3.324], [7.812, 5.719, 7.511], [5.5, 6.362, 5.97], [1.332, 3.457, 0.485]], "Si": [[10.381, 10.471, 6.824], [6.731, 3.039, 4.261], [4.013, 8.357, 8.386], [2.904, 3.268, 0.75], [4.403, 6.803, 4.854], [8.006, 0.229, 0.829], [4.732, 3.597, 9.006], [0.452, 3.854, 5.572], [0.926, 6.975, 0.14], [6.995, 6.602, 0.757], [10.531, 4.228, 0.45], [2.529, 2.84, 7.308]]}}, "run_times": ["melt and quench on the learned potential PET-MAD-S 1.6 (with VASP's single points, to correct its pressure), 6 runs (97 to 102 atoms): 5,913 to 6,543 s each on 4 vCPUs (AMD EPYC).", "r²SCAN+rVV10 relaxation in VASP, 6 runs (97 to 102 atoms): 182 to 314 s each on 16 vCPUs (AMD EPYC, Intel Xeon).", "r²SCAN response to a field in VASP, 4 runs (99 to 102 atoms): 559 to 872 s each on 16 vCPUs (AMD EPYC, Intel Xeon).", "r²SCAN+rVV10 force constants in VASP, 4 runs (99 to 102 atoms): 455 to 655 s each on 16 vCPUs (AMD EPYC).", "r²SCAN+rVV10 elastic constants in VASP, 6 runs (97 to 102 atoms): 615 to 1,594 s each on 16 vCPUs (AMD EPYC, Intel Xeon).", "HSE06 levels in VASP, 4 runs (99 to 102 atoms): 90 to 162 s each on 16 vCPUs (AMD EPYC, Intel Xeon).", "r²SCAN optical spectrum in VASP, 4 runs (99 to 102 atoms): 296 to 565 s each on 16 vCPUs (AMD EPYC, Intel Xeon)."]}